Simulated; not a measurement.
{"series": "Knocking atoms off a rearranged form of bare monoclinic HfO₂(001), then modified (added HCl: 1 in the cell, or 0.9 per nm²), along the normal", "what_changes": "the kicked atoms", "about": "These values are gathered from the members' own records, and the series may have further members that aren't given here. A pair of members is compared in the methods that have both. The methods disagree on it if two put it in opposite orders, each by more than any stated margin, and it's otherwise too close to tell if one is within that margin. Signs are counted likewise. A percentage is null where the mean size is within the margin. Agreement between methods doesn't show that they're right.", "quantities": [{"quantity": "the least kick that takes it off, in eV", "methods_and_checks": ["Molecular dynamics in r²SCAN in VASP, on few k-points, with each threshold found to within 3%. Where surfaces are compared, each has one site, chosen for its few bonds to the host, and beside a foreign atom if any is. It needn't be the easiest site. A group's atoms all get the same velocity, and the threshold for a recoil of just one of them could be quite different. A sample was searched again in other functionals. Three thresholds in r²SCAN were checked against electron-beam damage. A threshold's largest part is the energy to free an atom, which was checked by 24 elements' cohesive energies, without zero-point or spin–orbit terms. In r²SCAN those are a mean of 0.36 eV (6%) off, and the differences between elements 0.51 eV (25%), of which 94% have the right sign. The three thresholds meet the marks that were set beforehand, and those differences miss theirs, of 20%. Neither check has a surface of this sort, so it's unchecked."], "members": [{"member": "Cl from atom 96, with 2 bonds to Hf", "note": "Its own record lists doubts.", "r²SCAN": 6.87}, {"member": "H from atom 97, with 1 bond to O", "r²SCAN": 5.42}, {"member": "Hf from atom 84, with 6 bonds to Cl and O", "note": "HfClO₂ leaves. Its own record lists doubts.", "r²SCAN": 17.1}, {"member": "HfCl from atom 84, with 6 bonds to Hf and O", "note": "HfClO₂ leaves. After a weaker kick it comes back while moving fast sideways, and might then bounce off. Its own record lists doubts.", "r²SCAN": 18.7}, {"member": "OH from atom 91, with 2 bonds to Hf", "note": "Its own record lists doubts.", "r²SCAN": 7.51}]}, {"quantity": "the frozen removal energy, in eV", "methods_and_checks": ["In VASP, on few k-points. The energy to take the kicked atoms far away with every atom frozen, theirs and the slab's, as single points on the r²SCAN structure. The slab and the free atoms are each neutral, and each the lowest that a few starting spins led to. The other methods start from r²SCAN's electronic states, and only rVV10 has long-range dispersion. Nothing relaxes, so it's more than a desorption energy. It can't be measured."], "members": [{"member": "Cl from atom 96, with 2 bonds to Hf", "note": "Its own record lists doubts.", "r²SCAN": 5.91, "r²SCAN+rVV10": 6.06, "PBEsol": 5.97, "RPBE": 5.3, "HSE06": 5.78}, {"member": "H from atom 97, with 1 bond to O", "r²SCAN": 5.31, "r²SCAN+rVV10": 5.34, "PBEsol": 5.47, "RPBE": 5.05, "HSE06": 5.39}, {"member": "Hf from atom 84, with 6 bonds to Cl and O", "note": "Its own record lists doubts.", "r²SCAN": 24.25, "r²SCAN+rVV10": 24.56, "PBEsol": 24.41, "RPBE": 22.04, "HSE06": 24.31}, {"member": "HfCl from atom 84, with 6 bonds to Hf and O", "note": "Its own record lists doubts.", "r²SCAN": 20.93, "r²SCAN+rVV10": 21.41, "PBEsol": 21.03, "RPBE": 18.53, "HSE06": 20.69}, {"member": "OH from atom 91, with 2 bonds to Hf", "note": "Its own record lists doubts.", "r²SCAN": 6.33, "r²SCAN+rVV10": 6.43, "PBEsol": 6.58, "RPBE": 5.74, "HSE06": 6.21}], "agreement": {"margin": 0.1, "all methods": {"on_each_member's_sign": {"agree": 5, "disagree": 0}, "on_each_pair's_order": {"agree": 10, "disagree": 0}}, "r²SCAN+rVV10 against r²SCAN": {"on_each_member's_sign": {"agree": 5, "disagree": 0}, "on_each_pair's_order": {"agree": 10, "disagree": 0}, "mean_difference": 0.214, "mean_absolute_difference_as_percent_of_the_mean_size": 1.7, "mean_absolute_difference_in_changes_between_members_as_percent_of_their_mean_size": 2.1}, "PBEsol against r²SCAN": {"on_each_member's_sign": {"agree": 5, "disagree": 0}, "on_each_pair's_order": {"agree": 10, "disagree": 0}, "mean_difference": 0.146, "mean_absolute_difference_as_percent_of_the_mean_size": 1.2, "mean_absolute_difference_in_changes_between_members_as_percent_of_their_mean_size": 0.8}, "RPBE against r²SCAN": {"on_each_member's_sign": {"agree": 5, "disagree": 0}, "on_each_pair's_order": {"agree": 10, "disagree": 0}, "mean_difference": -1.21, "mean_absolute_difference_as_percent_of_the_mean_size": 9.7, "mean_absolute_difference_in_changes_between_members_as_percent_of_their_mean_size": 11.2}, "HSE06 against r²SCAN": {"on_each_member's_sign": {"agree": 5, "disagree": 0}, "on_each_pair's_order": {"agree": 10, "disagree": 0}, "mean_difference": -0.07, "mean_absolute_difference_as_percent_of_the_mean_size": 1.0, "mean_absolute_difference_in_changes_between_members_as_percent_of_their_mean_size": 1.6}}}]}